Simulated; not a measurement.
{"formula": "Y6Pd13Ga4", "space_group": "Im-3m", "property": "electric field gradients and quadrupole couplings", "method": {"name": "r²SCAN", "program": "our DFT code", "known_error": "In our tests on 74 crystals, 83 quadrupole couplings of various elements lay typically 10% from the measured ones, and within 25% four times in five, though small ones can be far off."}, "notes": ["The gradients are for atoms at rest. Vzz is the tensor's principal value of largest size. A coupling is the size of eQVzz/h, for the isotope's tabulated quadrupole moment Q (Stone, IAEA, INDC(NDS)-0833, 2021). A site's number counts its element's sites in the structure's order."], "caution": "Some of these results are doubtful; see the notes after them.", "values": {"sites": {"Y": {"Vzz_1e21_V_per_m2": 1.61, "asymmetry": 0.0}, "Pd1": {"Vzz_1e21_V_per_m2": 0.0}, "Pd2": {"Vzz_1e21_V_per_m2": 11.1, "asymmetry": 0.81, "isotope": "105Pd", "quadrupole_coupling_size_MHz": 177, "highest_NQR_line_MHz": 48.4}, "Ga": {"Vzz_1e21_V_per_m2": 9.28, "asymmetry": 0.0, "Vzz_axis": "along ⟨111⟩", "isotope": "69Ga", "quadrupole_coupling_size_MHz": 38.4, "highest_NQR_line_MHz": 19.2}}}, "structure": {"cell": {"a": 9.476}, "sites": [["Y", "12e", 0.301, 0, 0], ["Pd", "2a", 0, 0, 0], ["Pd", "24h", 0, 0.3259, 0.3259], ["Ga", "8c", 0.25, 0.25, 0.25]], "relaxed_in": "r²SCAN", "starting_structure": "a guess, made by putting other elements into another crystal's structure, and relaxing or resizing it with learned potentials"}, "ground_state": {"method": "r²SCAN", "program": "our DFT code", "energy_above_hull_meV_per_atom": 12, "magnetic_order": "none"}, "notes_on_the_results": {"notes": ["Among the atoms of Ga, Vzz lies along 4 different directions.", "By Löwdin's projections, Ga's p orbital along the axis of Vzz holds 0.74 electrons, and the two across it 0.82 each on average. These counts move charge from anions to cations, so they compare only between sites with like neighbours, and to about 0.03 electron. In our tests an imbalance of under 0.2 electron followed the gradient poorly.", "The gradient at Pd2 is what is left of large parts that cancel. In our repeats of gradients over 0.3 × 10²¹ V/m² that passed our other checks, our DFT code's and VASP's sizes differed by over a quarter at 3 of 36 sites of Pd and 12 of 55 of Pt.", "At Y and Pd2, a coarser mesh of k-points may change the gradient by up to a quarter, or by 0.04 × 10²¹ V/m² where it is small.", "Where the asymmetry is near 1, Vzz's sign and axis say little."]}, "run_times": {"this_property": ["Our DFT code, r²SCAN single point with electric field gradients (23 atoms, 8×8×8 k-mesh): 27 s on 16 vCPUs (Intel Xeon).", "Our DFT code, r²SCAN single point with electric field gradients (23 atoms, 6×6×6 k-mesh): 47 s on 4 vCPUs (Intel Xeon).", "Our DFT code, r²SCAN single point (23 atoms, 6×6×6 k-mesh): 57 s on 4 vCPUs (Intel Xeon).", "Together these used 14 vCPU-minutes."]}}